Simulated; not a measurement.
{"formula": "Sn5Se7", "space_group": "C2/m", "property": "relaxed structure and formation energy", "method": {"name": "r²SCAN+rVV10", "program": "dft", "known_error": "On compounds with a large volume per atom in our tests, it missed measured formation enthalpies by 0.06 eV per atom and volumes by 1.7% on average. Its competing phases and elements may have used one too. Put on one zero, their energies agreed within 0.13 meV per atom in nine of ten, but about one magnetic run in fifty ended in another state."}, "notes": ["A learned potential took the relaxation's first steps, and DFT finished it. No distortion of lower symmetry was looked for, except any that an order of spins or orbitals brings, so the crystal may be unstable against one.", "The values with spin–orbit coupling rest on a further run, with no atom moved. All the others leave it out.", "The hull is built from a list of measured and predicted phases of these elements, in the same method. Most of those were relaxed by a learned potential and then loosely by DFT, which in a few left the potential's cell as it was.", "The states at the Fermi level are averaged over about 0.1 eV.", "A label such as Sn1 counts that element's sites, in the structure's order.", "The formation energy is relative to grey Sn and trigonal Se.", "Our list of phases has no other structure of this formula, so none was compared."], "values": {"formation_energy_eV_per_atom": -0.433, "energy_above_hull_meV_per_atom": 28, "cohesive_energy_eV_per_atom": 3.45, "band_gap_eV": 0.0, "states_at_fermi_level_per_eV_per_atom": 0.19, "unenhanced_sommerfeld_coefficient_mJ_per_K2_per_mol_of_atoms": 0.44, "density_g_per_cm3": 5.94, "volume_Å3_per_atom": 26.73, "magnetic_order": "none", "formation_energy_with_spin_orbit_eV_per_atom": -0.426, "band_gap_with_spin_orbit_eV": 0.0, "states_at_fermi_level_with_spin_orbit_per_eV_per_atom": 0.19, "dimensions_of_bonding": 3, "is_polar": false, "nearest_neighbours_Å": {"Sn–Se": 2.69}, "neighbours": {"Sn1": "6 Se (2 at 2.69 and 4 at 2.76 Å) [SnSe₆ octahedron, angles 87 to 93°]", "Sn2": "6 Se at 2.74 to 2.96 Å [SnSe₆ octahedron, angles 85 to 95°]", "Sn3": "5 Se (2 at 2.80, 1 at 2.82 and 2 at 3.34 Å) [2 more Se at 3.54 Å]", "Se1 and Se2": "4 Sn at 2.69 to 2.96 Å", "Se3": "3 Sn (1 at 2.74 and 2 at 2.75 Å)", "Se4": "5 Sn (2 at 2.76, 1 at 2.82 and 2 at 3.34 Å)"}, "shortest_distances_of_other_pairs_Å": {"Sn–Sn": 3.86}, "lowest_mixture_of_other_formulas": [{"formula": "SnSe2", "space_group": "P-3m1", "share_of_atoms": 0.5, "formation_energy_eV_per_atom": -0.443, "structure_is_from": "the Materials Project"}, {"formula": "SnSe", "space_group": "Pnma", "share_of_atoms": 0.5, "formation_energy_eV_per_atom": -0.478, "structure_is_from": "the Materials Project"}], "energy_above_that_mixture_meV_per_atom": 28}, "structure": {"cell": {"a": 13.222, "b": 4.012, "c": 12.471, "beta": 104.15}, "sites": [["Sn", "2a", 0, 0, 0], ["Sn", "4i", 0.1245, 0, 0.4388], ["Sn", "4i", 0.3349, 0, 0.1815], ["Se", "2d", 0, 0.5, 0.5], ["Se", "4i", 0.0131, 0, 0.7879], ["Se", "4i", 0.2697, 0, 0.6378], ["Se", "4i", 0.3523, 0, 0.9609]], "relaxed_in": "r²SCAN+rVV10", "before_relaxation": {"source": "a calculated one from the Alexandria database", "space_group": "C2/m", "cell": {"a": 13.475, "b": 4.06, "c": 12.657, "beta": 103.97}, "sites": [["Sn", "2a", 0, 0, 0], ["Sn", "4i", 0.1249, 0, 0.4404], ["Sn", "4i", 0.3335, 0, 0.1785], ["Se", "2d", 0, 0.5, 0.5], ["Se", "4i", 0.0159, 0, 0.7895], ["Se", "4i", 0.27, 0, 0.6375], ["Se", "4i", 0.3531, 0, 0.9597]]}}, "notes_on_the_results": {"notes": ["Through its 6 Se, Sn1 shares edges with 8 Sn, and corners with 6 Sn (Sn–Se–Sn 140 to 159°). Through its 6 Se, Sn2 shares edges with 5 Sn, and corners with 5 Sn (Sn–Se–Sn 113 to 180°). Through its 5 Se, Sn3 shares edges with 7 Sn, and corners with 4 Sn (Sn–Se–Sn 113 to 159°).", "The relaxed crystal is itself among the listed phases, one from Alexandria.", "No moments survive from a start with parallel spins.", "It has no gap, as the valence and conduction bands overlap, by at least 0.26 eV.", "With spin–orbit coupling it has no gap, as the valence and conduction bands overlap by at least 0.25 eV. Without it there is none, as they overlap by at least 0.26 eV. The two overlaps come from different k-points, so a change in them needn't all be the coupling's."]}, "run_times": {"relaxation_and_ground_state": ["The learned potential PET-MAD, first guess at the structure, which DFT may not use (12 atoms): 14 s on 4 vCPUs (AMD EPYC).", "r²SCAN+rVV10 single point (12 atoms, 36 k-points, spin-polarised): 18 s on 4 vCPUs (AMD EPYC).", "r²SCAN+rVV10 single point, 3 runs (12 atoms): from 7 s (120 k-points, light settings) to 13 s (288 k-points) on 16 vCPUs (AMD EPYC), summing to 30 s.", "r²SCAN+rVV10 relaxation (12 atoms, 120 k-points, 8 steps): 22 s on 16 vCPUs (AMD EPYC).", "r²SCAN+rVV10 single point with band energies, 3 runs (12 atoms, 150 k-points): from 10 s (bands at 30 k-points) to 22 s (bands at 236 k-points) on 16 vCPUs (AMD EPYC), summing to 43 s.", "r²SCAN+rVV10 single point with density of states (12 atoms, 80 k-points, 640-point k-mesh for the density of states): 14 s on 16 vCPUs (AMD EPYC).", "r²SCAN+rVV10+SOC single point with density of states (12 atoms, 80 k-points, 640-point k-mesh for the density of states): 63 s on 16 vCPUs (AMD EPYC).", "r²SCAN+rVV10+SOC single point with band energies (12 atoms, 80 k-points, bands at 13 k-points): 21 s on 16 vCPUs (AMD EPYC).", "Together these used 54 vCPU-minutes."]}}